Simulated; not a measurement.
{"formula": "MgPt2Au8", "space_group": "C2/m", "property": "plasma frequency and Fermi velocity", "method": {"name": "r²SCAN", "program": "The DFT code and BoltzTraP2 26.3.1", "known_error": "In our tests on 28 metals, its plasma frequencies missed the measured ones by 13% in the median and were mostly too high, most of all in the magnets Fe and FeSn, at 1.7 and 2.6 times the measured."}, "notes": ["BoltzTraP2 interpolated the bands from 2570 irreducible k-points. The sums over the Fermi surface are at 300 K, without spin–orbit coupling. The plasma frequency is Drude's, unscreened. All electrons are taken to have one mean free path λ, which isn't calculated. Correlations that make electrons heavier are left out."], "values": {"plasma_frequency_eV": 5.85, "rms_fermi_velocity_1e5_m_per_s": 7.99, "resistivity_times_mean_free_path_1e-16_ohm_m2": 12.2, "lowest_plasma_frequency_eV": 5.71, "highest_plasma_frequency_eV": 5.98, "resistivity_times_mean_free_path_along_best_axis_1e-16_ohm_m2": 11.9, "resistivity_times_mean_free_path_along_worst_axis_1e-16_ohm_m2": 12.4}, "structure": {"cell": {"a": 14.66, "b": 4.106, "c": 6.399, "beta": 104.72}, "sites": [["Mg", "2a", 0, 0, 0], ["Pt", "4i", 0.2734, 0, 0.3689], ["Au", "4i", 0.0919, 0, 0.4513], ["Au", "4i", 0.1823, 0, 0.9115], ["Au", "4i", 0.3643, 0, 0.8155], ["Au", "4i", 0.4524, 0, 0.2677]], "relaxed_in": "r²SCAN", "starting_structure": "a calculated one from the Alexandria database"}, "ground_state": {"method": "r²SCAN", "program": "dft", "energy_above_hull_meV_per_atom": 68, "magnetic_order": "none"}, "notes_on_the_results": {"notes": ["The plasma frequency is 5.98 eV at 23° from [101], 5.85 at 20° from [10−1] and 5.71 along b, with a root mean square of 5.85. On their own k-mesh, these sums have 0.35 states per eV and atom at the Fermi level.", "The resistivity times λ is 11.9 × 10⁻¹⁶ Ω m² at 18° from c, 12.2 at 18° from the normal to the bc plane and 12.4 along b, with a harmonic mean of 12.2."]}, "run_times": {"this_property": ["r²SCAN single point with band energies, 9 runs (11 atoms, 240 k-points): from 12 s (bands at 121 k-points) to 94 s (bands at 320 k-points) on 16 vCPUs, summing to 4.6 min.", "BoltzTraP2, band interpolation and Boltzmann transport, 4 runs (11 atoms, 5 bands): from 9 s (121 irreducible k-points) to 44 s (2,570 irreducible k-points) on 4 vCPUs (AMD EPYC), summing to 75 s.", "Together these used 79 vCPU-minutes."]}}